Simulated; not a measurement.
{"formula": "LaBN2", "space_group": "P-1", "property": "electric field gradients and quadrupole couplings", "method": {"name": "r²SCAN", "program": "dft", "known_error": "In our tests on 74 crystals, 83 quadrupole couplings of various elements lay typically 10% from the measured ones, and within 25% four times in five, though small ones can be far off."}, "notes": ["The gradients are for atoms at rest. Vzz is the tensor's principal value of largest size. A coupling is the size of eQVzz/h, for the isotope's tabulated quadrupole moment Q (Stone, IAEA, INDC(NDS)-0833, 2021). A site's number counts its element's sites in the structure's order.", "The remaining notes are on the crystal's structure and ground state.", "The gap in r²SCAN is typically 20 to 30% too narrow, by our tests."], "caution": "Some of these results are doubtful; see the notes after them.", "values": {"sites": {"La1": {"Vzz_1e21_V_per_m2": 10.8, "asymmetry": 0.38, "isotope": "139La", "quadrupole_coupling_size_MHz": 53.6, "highest_NQR_line_MHz": 11.3}, "La2": {"Vzz_1e21_V_per_m2": -14.2, "asymmetry": 0.44, "isotope": "139La", "quadrupole_coupling_size_MHz": 70.9, "highest_NQR_line_MHz": 14.9}, "La3": {"Vzz_1e21_V_per_m2": 25.7, "asymmetry": 0.49, "isotope": "139La", "quadrupole_coupling_size_MHz": 128, "highest_NQR_line_MHz": 26.7}, "B1": {"Vzz_1e21_V_per_m2": 2.46, "asymmetry": 0.21, "Vzz_axis": "at 90° to its shortest bond (to N)", "isotope": "11B", "quadrupole_coupling_size_MHz": 2.41, "highest_NQR_line_MHz": 1.21}, "B2": {"Vzz_1e21_V_per_m2": 2.69, "asymmetry": 0.34, "Vzz_axis": "at 89° to its shortest bond (to N)", "isotope": "11B", "quadrupole_coupling_size_MHz": 2.64, "highest_NQR_line_MHz": 1.34}, "B3": {"Vzz_1e21_V_per_m2": 2.68, "asymmetry": 0.35, "Vzz_axis": "at 89° to its shortest bond (to N)", "isotope": "11B", "quadrupole_coupling_size_MHz": 2.63, "highest_NQR_line_MHz": 1.34}, "N1": {"Vzz_1e21_V_per_m2": 2.43, "asymmetry": 0.87, "isotope": "14N", "quadrupole_coupling_size_MHz": 1.2, "highest_NQR_line_MHz": 1.17}, "N2": {"Vzz_1e21_V_per_m2": 2.75, "asymmetry": 0.5, "isotope": "14N", "quadrupole_coupling_size_MHz": 1.36, "highest_NQR_line_MHz": 1.19}, "N3": {"Vzz_1e21_V_per_m2": 3.07, "asymmetry": 0.33, "isotope": "14N", "quadrupole_coupling_size_MHz": 1.52, "highest_NQR_line_MHz": 1.26}, "N4": {"Vzz_1e21_V_per_m2": -3.28, "asymmetry": 0.3, "isotope": "14N", "quadrupole_coupling_size_MHz": 1.62, "highest_NQR_line_MHz": 1.34}, "N5": {"Vzz_1e21_V_per_m2": -2.8, "asymmetry": 0.33, "isotope": "14N", "quadrupole_coupling_size_MHz": 1.38, "highest_NQR_line_MHz": 1.15}, "N6": {"Vzz_1e21_V_per_m2": -2.86, "asymmetry": 0.23, "isotope": "14N", "quadrupole_coupling_size_MHz": 1.41, "highest_NQR_line_MHz": 1.14}}}, "structure": {"cell": {"a": 6.613, "b": 6.929, "c": 7.817, "alpha": 105.96, "beta": 90.6, "gamma": 115.9}, "sites": [["La", "2i", 0.0332, 0.2826, 0.0782], ["La", "2i", 0.0394, 0.2852, 0.5627], ["La", "2i", 0.4437, 0.1631, 0.7979], ["B", "2i", 0.2342, 0.0809, 0.2743], ["B", "2i", 0.3984, 0.7095, 0.8269], ["B", "2i", 0.3987, 0.7216, 0.5144], ["N", "2i", 0.0124, 0.0169, 0.7516], ["N", "2i", 0.2625, 0.5909, 0.3402], ["N", "2i", 0.2665, 0.5547, 0.9211], ["N", "2i", 0.2723, 0.715, 0.671], ["N", "2i", 0.3535, 0.14, 0.4558], ["N", "2i", 0.356, 0.1315, 0.1217]], "relaxed_in": "r²SCAN", "starting_structure": "a measured one from the Crystallography Open Database"}, "ground_state": {"method": "r²SCAN", "program": "dft", "energy_above_hull_meV_per_atom": 0, "magnetic_order": "none"}, "notes_on_the_results": {"notes": ["By Löwdin's projections, B1's p orbital along the axis of Vzz holds 0.62 electrons, and the two across it 0.73 each on average; B2's p orbital along the axis of Vzz holds 0.59 electrons, and the two across it 0.73 each on average; B3's p orbital along the axis of Vzz holds 0.58 electrons, and the two across it 0.73 each on average. These counts move charge from anions to cations, so they compare only between sites with like neighbours, and to about 0.03 electron. So small an imbalance says little about the gradient.", "Where the asymmetry is near 1, Vzz's sign and axis say little.", "The remaining notes are on the crystal's structure and ground state.", "An estimate puts this formula's other structure higher. It rests on a stored DFT result in the DFT code's r²SCAN+rVV10, shifted by a fit to the scale of the DFT code's r²SCAN. Only the shift depends on a structure that a learned potential relaxed."]}, "run_times": {"this_property": ["r²SCAN single point with electric field gradients (24 atoms, 144 k-points): 8 s on 16 vCPUs (AMD EPYC).", "r²SCAN single point (24 atoms, 144 k-points): 15 s on 16 vCPUs (AMD EPYC).", "Together these used 6.1 vCPU-minutes."]}}